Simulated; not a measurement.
{"formula": "La4S7", "space_group": "I-42m", "property": "lattice thermal conductivity", "of": {"temperature_K": 300}, "method": {"name": "harmonic phonons by finite displacements in r²SCAN", "program": "Our DFT code for the forces and phonopy 4.13 for the interpolation, with our own scripts for the force constants and sums", "known_error": "In our tests of r²SCAN, 11 of 136 crystals with a measured structure had an imaginary mode, and in 7 crystals whose lowest mode was at 20i to 73i cm⁻¹, VASP's lay within 9 cm⁻¹ of it."}, "notes": ["The electrons are smeared by 0.15 eV, which weakens any anomaly that comes from the Fermi surface.", "In a metal an imaginary mode can depend on the functional: in our test on a compound without moments, one of about 70i cm⁻¹ in r²SCAN was a real 75 in PBEsol.", "The k-points can move a metal's low modes far: in our tests a denser mesh raised one by half in one metal, and made a large imaginary one real in another.", "Wavevectors q are in the reciprocal axes of the conventional cell."], "caution": "Some of these results are doubtful; see the notes after them.", "structure": {"cell": {"a": 5.756, "c": 16.276}, "sites": [["La", "8i", 0.2451, 0.2451, 0.1362], ["S", "2a", 0, 0, 0], ["S", "4c", 0, 0.5, 0], ["S", "8i", 0.2419, 0.2419, 0.319]], "relaxed_in": "r²SCAN", "starting_structure": "a calculated one from the Alexandria database"}, "values": {"conductivity_W_per_m_K": null}, "ground_state": {"method": "r²SCAN", "program": "our DFT code", "energy_above_hull_meV_per_atom": 75, "magnetic_order": "none"}, "notes_on_the_results": {"notes": ["No conductivity was calculated, since the Boltzmann equation needs every phonon to be real.", "The imaginary modes weren't calculated again with more k-points, although too few can make one where the bands are steep.", "There are imaginary modes at 2 of the 4 wavevectors that were calculated. The lowest calculated mode is 367i cm⁻¹ at q = (1/2, 1/2, 0). It has 99% of its kinetic energy on S, and moves the atoms mostly perpendicular to c. S moves furthest. So the crystal, as calculated, would distort at 0 K."]}, "run_times": {"this_property": ["Our DFT code, r²SCAN single point (11 atoms, 256 k-points): 28 s on 4 vCPUs (AMD EPYC).", "Our DFT code, r²SCAN single point, 46 runs: from 12 s (11 atoms, 256 k-points) to 59 s (22 atoms, 128 k-points) on 16 vCPUs, summing to 31 min.", "phonopy, phonon spectrum and thermal properties from given force constants (11 atoms): 2 s on 4 vCPUs (Intel Xeon).", "phonopy, phonon density of states from given force constants (11 atoms): 1 s on 4 vCPUs (Intel Xeon).", "Together these used 8.2 vCPU-hours."]}}